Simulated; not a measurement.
{"series": "Exchange of hydroxide, oxide or water for C₂H₂O₄, to give M(VI) with 2 × oxalate, at a net charge of −1", "what_changes": "the element M", "about": "These values are gathered from the members' own records, and the series may have further members that aren't given here. A pair of members is compared in the methods that have both. The methods disagree on it if two put it in opposite orders, each by more than any stated margin, and it's otherwise too close to tell if one is within that margin. Signs are counted likewise. A percentage is null where the mean size is within the margin. Agreement between methods doesn't show that they're right.", "quantities": [{"quantity": "log₁₀ K of exchange, with 12 outer waters", "methods_and_checks": ["Single points in def2-TZVPD and SMD water, with any CCSD(T) in a local approximation (DLPNO) and near its basis limit, on B3LYP-D4's structures and vibrations of the lowest forms that a learned potential proposed, at 25 °C. Any CCSD(T) has ωB97M-V's outer waters. All methods share their arrangements, which scatter by about 6 kJ/mol a solute, so small differences between members may be chance. We found too few measured constants of this sort to check it. As a rough guide, this is the check of our binding constants. Against 553 binding constants that were measured, or follow from measured constants, ωB97M-V's values with 12 outer waters were 2.5 powers of ten off on average (50% of their mean size), with a mean error of +1.8.", {"for": ["Mo", "W"], "about": "The local approximation can err more for a metal's oxo ions than for other species. On seven such reactions it was within 0.04 eV of canonical CCSD(T) for four, and off by 1.0, 2.2 and 2.3 powers of ten for the rest, the last being for HMnO₄'s pKa with no outer waters, which it puts at −2.0 against the canonical −4.3 (about 50% off)."}], "members": [{"member": "Mo", "note": "[MoO₂(C₂O₄)(OH)(H₂O)]⁻ + C₂H₂O₄ ⇌ [MoO₂(C₂H₂O₄)(C₂O₄)(OH)]⁻ + H₂O.", "ωB97M-V": -1.7, "PBE0-D3(BJ)": -1.7, "r²SCAN-D4": -3.2, "CCSD(T)": -1.1}, {"member": "Te", "note": "[TeO(C₂O₄)(OH)₃]⁻ + C₂H₂O₄ ⇌ [TeO(C₂HO₄)₂(OH)₃]⁻.", "ωB97M-V": -6.0, "PBE0-D3(BJ)": -8.4, "r²SCAN-D4": -7.3}, {"member": "W", "note": "[WO₂(C₂O₄)(OH)(H₂O)]⁻ + C₂H₂O₄ ⇌ [WO₂(C₂HO₄)(C₂O₄)(H₂O)]⁻ + H₂O. Its record lists a doubt.", "ωB97M-V": -6.4, "PBE0-D3(BJ)": -8.1, "r²SCAN-D4": -8.4, "CCSD(T)": -5.4}], "agreement": {"margin": 0.5, "all methods": {"on_each_member's_sign": {"agree": 3, "disagree": 0}, "on_each_pair's_order": {"agree": 2, "disagree": 0, "too_close_to_tell": 1}}, "PBE0-D3(BJ) against ωB97M-V": {"on_each_member's_sign": {"agree": 3, "disagree": 0}, "on_each_pair's_order": {"agree": 2, "disagree": 0, "too_close_to_tell": 1}, "mean_difference": -1.37, "mean_absolute_difference_as_percent_of_the_mean_size": 29.1, "mean_absolute_difference_in_changes_between_members_as_percent_of_their_mean_size": 51.1}, "r²SCAN-D4 against ωB97M-V": {"on_each_member's_sign": {"agree": 3, "disagree": 0}, "on_each_pair's_order": {"agree": 2, "disagree": 0, "too_close_to_tell": 1}, "mean_difference": -1.6, "mean_absolute_difference_as_percent_of_the_mean_size": 34.0, "mean_absolute_difference_in_changes_between_members_as_percent_of_their_mean_size": 14.9}, "CCSD(T) against ωB97M-V": {"on_each_member's_sign": {"agree": 2, "disagree": 0}, "on_each_pair's_order": {"agree": 1, "disagree": 0}, "mean_difference": 0.8, "mean_absolute_difference_as_percent_of_the_mean_size": 19.8, "mean_absolute_difference_in_changes_between_members_as_percent_of_their_mean_size": 8.5}}}, {"quantity": "log₁₀ K of exchange, with no outer waters", "methods_and_checks": ["Single points in def2-TZVPD and SMD water, with any CCSD(T) in a local approximation (DLPNO) and near its basis limit, on B3LYP-D4's structures and vibrations of the lowest forms that a learned potential proposed, at 25 °C. Each species' form was chosen by ωB97M-V, allowing for outer waters, and so needn't be its lowest without them, or in another method. We found too few measured constants of this sort to check it. As a rough guide, this is the check of our binding constants. Against 553 binding constants that were measured, or follow from measured constants, ωB97M-V's values with no outer waters were 9.3 powers of ten off on average (185% of their mean size), with a mean error of +9.3.", {"for": ["Mo", "W"], "about": "The local approximation can err more for a metal's oxo ions than for other species. On seven such reactions it was within 0.04 eV of canonical CCSD(T) for four, and off by 1.0, 2.2 and 2.3 powers of ten for the rest, the last being for HMnO₄'s pKa with no outer waters, which it puts at −2.0 against the canonical −4.3 (about 50% off)."}], "members": [{"member": "Mo", "note": "[MoO₂(C₂O₄)(OH)(H₂O)]⁻ + C₂H₂O₄ ⇌ [MoO₂(C₂H₂O₄)(C₂O₄)(OH)]⁻ + H₂O.", "ωB97M-V": -2.0, "PBE0-D3(BJ)": -1.6, "r²SCAN-D4": -1.8, "LC-ωPBE-D3(BJ)": -1.8, "CCSD(T)": -1.4}, {"member": "Te", "note": "[TeO(C₂O₄)(OH)₃]⁻ + C₂H₂O₄ ⇌ [TeO(C₂HO₄)₂(OH)₃]⁻.", "ωB97M-V": -8.5, "PBE0-D3(BJ)": -7.8, "r²SCAN-D4": -7.1, "LC-ωPBE-D3(BJ)": -9.5}, {"member": "W", "note": "[WO₂(C₂O₄)(OH)(H₂O)]⁻ + C₂H₂O₄ ⇌ [WO₂(C₂HO₄)(C₂O₄)(H₂O)]⁻ + H₂O. Its record lists a doubt.", "ωB97M-V": -2.5, "PBE0-D3(BJ)": -2.3, "r²SCAN-D4": -2.3, "LC-ωPBE-D3(BJ)": -2.4, "CCSD(T)": -1.5}], "agreement": {"margin": 0.5, "all methods": {"on_each_member's_sign": {"agree": 3, "disagree": 0}, "on_each_pair's_order": {"agree": 2, "disagree": 0, "too_close_to_tell": 1}}, "PBE0-D3(BJ) against ωB97M-V": {"on_each_member's_sign": {"agree": 3, "disagree": 0}, "on_each_pair's_order": {"agree": 2, "disagree": 0, "too_close_to_tell": 1}, "mean_difference": 0.433, "mean_absolute_difference_as_percent_of_the_mean_size": 10.0, "mean_absolute_difference_in_changes_between_members_as_percent_of_their_mean_size": 7.7}, "r²SCAN-D4 against ωB97M-V": {"on_each_member's_sign": {"agree": 3, "disagree": 0}, "on_each_pair's_order": {"agree": 2, "disagree": 0, "too_close_to_tell": 1}, "mean_difference": 0.6, "mean_absolute_difference_as_percent_of_the_mean_size": 13.8, "mean_absolute_difference_in_changes_between_members_as_percent_of_their_mean_size": 18.5}, "LC-ωPBE-D3(BJ) against ωB97M-V": {"on_each_member's_sign": {"agree": 3, "disagree": 0}, "on_each_pair's_order": {"agree": 2, "disagree": 0, "too_close_to_tell": 1}, "mean_difference": -0.233, "mean_absolute_difference_as_percent_of_the_mean_size": 10.0, "mean_absolute_difference_in_changes_between_members_as_percent_of_their_mean_size": 18.5}, "CCSD(T) against ωB97M-V": {"on_each_member's_sign": {"agree": 2, "disagree": 0}, "on_each_pair's_order": {"agree": 0, "disagree": 0, "too_close_to_tell": 1}, "mean_difference": 0.8, "mean_absolute_difference_as_percent_of_the_mean_size": 35.6, "mean_absolute_difference_in_changes_between_members_as_percent_of_their_mean_size": null}}}, {"quantity": "the product's shortest bond from the centre to that ligand, in Å", "methods_and_checks": ["B3LYP-D4 in C-PCM water, with no outer waters. Each species' form was chosen by ωB97M-V, allowing for outer waters, and so needn't be its lowest without them, or in another method."], "members": [{"member": "Mo", "note": "In [MoO₂(C₂H₂O₄)(C₂O₄)(OH)]⁻.", "B3LYP-D4": 2.044}, {"member": "Te", "note": "In [TeO(C₂HO₄)₂(OH)₃]⁻.", "B3LYP-D4": 2.173}, {"member": "W", "note": "In [WO₂(C₂HO₄)(C₂O₄)(H₂O)]⁻.", "B3LYP-D4": 2.017}]}]}